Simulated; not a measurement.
{"what": "Modifying a surface, as before an etch: added H, on bare NiSi(010), in the setting Pnma, whose b is the shortest axis", "coverage": "32 H atoms in the cell, which is 28.3 per nm², or 8 for each (1×1) cell of the unreconstructed face", "series": "The coverage changes, through 1, 4, 8, 12, 16, 24 and 32 in the cell.", "method": "Plane-wave PAW DFT in our DFT code, with a smooth cutoff centred on 570 eV, a shifted 3×3 mesh, a dipole correction, and Gaussian smearing of 0.2 eV, extrapolated to zero. Slabs and gases were relaxed in r²SCAN+rVV10. RPBE and rev-vdW-DF2 are single points on the r²SCAN+rVV10 structures and lattice, and of those only rev-vdW-DF2 has dispersion. The cell keeps the untreated lattice, so a modified layer can be strained. Energies have no zero-point, thermal or spin–orbit terms, and none is a barrier. Each slab's energy had a search for lower electronic states, spin-polarised ones included. Each gas is the lowest of a few shapes, in each functional's own lowest spin, which needn't be the measured ground state.", "starting_surface": "Ni₄₀Si₄₀, over 112.9 Å². The slab was cut from the bulk crystal, with 5 atomic layers. The lowest 2 are held at the bulk's places. This five-layer slab takes a (1×2) distortion of up to 0.5 Å, which is calculated and not a measured one, and an adsorbate can change it.", "search": "Basin hopping with short anneals, on the learned potentials PET-MAD-XS and PET-MAD-S (1.6), which have no spin, tried 18,251 structures, with the added atoms on the surface, in its bonds and beneath it. From the lowest, 200 more were tried on another learned potential. In at least one round the lowest there didn't count, as part of its layer had come off or stood too high. The lowest structures with other added elements were also tried here, first on a learned potential. The surface's own atoms could move, but none was added or lost. A structure didn't count if a molecule had come off (but for a hydride that hydrogen bonds hold), if two like added atoms had bonded, if one lay among the held atoms, or if it stood over 6 Å above the starting top. DFT calculated 20 of them and relaxed 15, with PET-MAD-S choosing the optimiser's steps. DFT ranked them without spin, apart from the few that had a search for lower states, and then tried 10 of the others again with spin. The lowest in this cell needn't be the real surface's form, nor one that it can reach.", "known_errors": "This surface's values haven't been checked against measurements. On elemental metals, r²SCAN+rVV10 overbound 14 measured adatoms by a mean 12% of their bonds (0.41 eV), and RPBE erred by 5%. Against nine measured enthalpies of reactions among main-group gases, the bare electronic energies were off by a mean 2% (0.16 eV) in r²SCAN+rVV10, 8% in RPBE, 5% in rev-vdW-DF2 and 2% in HSE06. Against four of tungsten's fluorides, which also lack spin–orbit coupling, r²SCAN+rVV10 overbound by a mean 7% (0.9 eV). Removal energies haven't been checked against measurements, and aren't etch rates. They can jump by several eV between coverages, with how well the hole heals. Of about 1,600 whose remaining atoms another calculation also reached, a fifth were over 10% lower with the rest in its lowest known form. RPBE's removal energies can be far below the others'. In one test each on Si, TiN and HfO₂, relaxing the slabs in RPBE at its own volume raised them by 1, 5 and 19% (up to 0.65 eV), which closed under a fifth of that difference. A second search, twice as hard and from another seed, ended over 0.05 eV a cell above or below the first in 3 of 78 plain overlayers, and in 33 of 76 rebuilt layers. Those 33 differed by a median 3% of the mean reaction energy (0.04 eV), and four by over 10%. On the same structures and one k-point, VASP differed from our DFT code by a mean 0.7% in both 173 reaction energies (0.01 eV) and 100 removal energies (0.03 eV). Lower structures can still have been missed. A rebuilt layer's shift of levels depends on the structure that its search ended in, which all the methods share. In 76 such layers a second search moved it by a mean 22% (0.24 eV) in r²SCAN+rVV10, and by up to 2 eV, with a change of sign. It moved 78 plain overlayers' shifts by a mean 4%, and seven of those by 0.05 to 0.5 eV.", "lowest_structure_in_r²SCAN+rVV10": "Back bonds broken in the cell: 14. Added atoms that lie beneath a neighbour: 0. Atoms other than H, N, O, S and halogens that lie over 1.2 Å from the starting places that they best match: 4 Si (up to 2.9 Å; 4 lifted by over 1.5 Å, and at most 2.0).", "reaction_energies_eV (negative is downhill)": [{"reaction": "1/2 H₂(g) → H(surface)", "mean_from_the_starting_surface": {"r²SCAN+rVV10": -0.15, "RPBE": 0.04, "rev-vdW-DF2": -0.08}, "methods_on_its_sign": "they disagree, though the two with dispersion agree", "mean_from_24_to_32_in_the_cell": {"r²SCAN+rVV10": 0.12, "RPBE": 0.23, "rev-vdW-DF2": 0.16}}, {"reaction": "H(g) → H(surface)", "mean_from_the_starting_surface": {"r²SCAN+rVV10": -2.49, "RPBE": -2.25, "rev-vdW-DF2": -2.51}, "methods_on_its_sign": "they agree"}], "taking_off_an_atom": {"about": "The energy to take one atom of the surface into the gas, alone or with ligands from within 5 Å. PET-MAD-S ranked up to 12 unlike atoms that have enough within that reach, mostly with only their own and the nearest others, and DFT relaxed what the easiest of those left behind. That had no further search, so each value is an upper bound on its reaction's energy in this cell. A lone atom was taken from a modified site. Bonds and moves are net changes, since a like atom can drop into the hole. Only these products were tried.", "from_this_surface": [{"leaves_as": "Ni(g)", "its_unpaired_electrons_in_r²SCAN+rVV10": 2, "energy_eV": {"r²SCAN+rVV10": 5.56, "RPBE": 4.77, "rev-vdW-DF2": 5.53}, "methods_on_the_sign": "they agree", "bonds_cut": {"Ni–Si": 4, "Ni–H": 3}, "atoms_tried": 3, "largest_move_of_the_rest_Å": 1.21}, {"leaves_as": "SiH₄(g)", "its_unpaired_electrons_in_r²SCAN+rVV10": 0, "energy_eV": {"r²SCAN+rVV10": 1.16, "RPBE": 0.26, "rev-vdW-DF2": 0.98}, "methods_on_the_sign": "they agree", "bonds_cut": {"Ni–H": 2, "Ni–Si": 2}, "its_ligands": "It had 4 of its 4 ligands already.", "atoms_tried": 2, "largest_move_of_the_rest_Å": 0.4}], "from_the_starting_surface": [{"leaves_as": "Ni(g)", "its_unpaired_electrons_in_r²SCAN+rVV10": 2, "energy_eV": {"r²SCAN+rVV10": 5.79, "RPBE": 5.2, "rev-vdW-DF2": 5.89}, "methods_on_the_sign": "they agree", "bonds_cut": {"Ni–Si": 4}, "atoms_tried": 3, "largest_move_of_the_rest_Å": 0.39, "with_the_rest_in_its_lowest_known_form": {"about": "Another calculation reached a lower structure of the remaining atoms, by taking NiO off the surface with added O (1 in the cell). Getting there from this one may take several hops, which weren't calculated.", "energy_eV": {"r²SCAN+rVV10": 5.63, "RPBE": 5.11, "rev-vdW-DF2": 5.75}}}]}, "the_modified_layer": {"about": "All in r²SCAN+rVV10, as means over each group. For the surface's own atoms, two numbers are the values before and after the modification. Bonds are judged by distance. A back bond joins two of the starting surface's atoms, other than H and terminal groups, and counts as broken once it's 25% longer or another atom has gone into it. ICOHP (more negative for a stronger covalent bond, and not a bond energy) and the bond order ICOBI come from our DFT code's own, still provisional projection, and compare only between bonds of the same elements. Bader's charges are left out where their basins are in doubt. Löwdin's depend on the projection, and show only trends.", "added_atoms": [{"atoms": "12 H, bonded to 2 Ni", "height_over_those_Å": 0.48, "Bader_charge_e": -0.28, "Löwdin_charge_e": -0.17, "H–Ni": {"length_Å": 1.632, "range_Å": [1.58, 1.69], "ICOHP_eV": -1.57, "ICOBI": 0.2}}, {"atoms": "12 H, bonded to 1 Si", "height_over_those_Å": 1.01, "Bader_charge_e": -0.68, "Löwdin_charge_e": -0.08, "H–Si": {"length_Å": 1.486, "ICOHP_eV": -6.04, "ICOBI": 0.89}}, {"atoms": "8 H, bonded to 1 Ni and 1 Si", "height_over_those_Å": 0.55, "Bader_charge_e": -0.54, "Löwdin_charge_e": -0.12, "H–Si": {"length_Å": 1.638, "ICOHP_eV": -4.3, "ICOBI": 0.58}, "H–Ni": {"length_Å": 1.584, "ICOHP_eV": -1.44, "ICOBI": 0.18}}], "lowest_and_highest_added_atom_over_the_starting_top_Å": [-0.41, 3.04], "mean_distance_to_the_nearest_like_added_atom_Å": {"H": 2.13}, "the_surface's_atoms": [{"atoms": "8 Ni, bonded to 1 H of the added atoms", "rise_Å": 0.04, "Bader_charge_e": [-0.55, -0.42], "change_of_Löwdin_charge_e": 0.02, "back_bonds_an_atom": {"before": 6.0, "kept": 5.0, "broken": 1.0}, "kept_back_bonds": {"to": "Si", "length_Å": [2.338, 2.32], "ICOHP_eV": [-1.94, -2.03], "ICOBI": [0.281, 0.295]}}, {"atoms": "8 Ni, bonded to 3 H of the added atoms", "rise_Å": 0.09, "Bader_charge_e": [-0.41, -0.15], "change_of_Löwdin_charge_e": 0.08, "back_bonds_an_atom": {"before": 4.5, "kept": 4.0, "broken": 0.5}, "kept_back_bonds": {"to": "Si", "length_Å": [2.285, 2.332], "ICOHP_eV": [-2.15, -1.89], "ICOBI": [0.354, 0.298]}}, {"atoms": "4 Si, bonded to 1 H of the added atoms", "rise_Å": 0.05, "Bader_charge_e": [0.29, 1.37], "change_of_Löwdin_charge_e": 0.3, "back_bonds_an_atom": {"before": 5.0, "kept": 4.5, "broken": 0.5}, "kept_back_bonds": {"to": "Ni, Si", "length_Å": [2.365, 2.345], "ICOHP_eV": [-2.22, -2.07], "ICOBI": [0.362, 0.324]}}, {"atoms": "4 lifted Si, bonded to 4 H of the added atoms", "rise_Å": 1.95, "Bader_charge_e": [0.29, 2.41], "change_of_Löwdin_charge_e": 0.6, "back_bonds_an_atom": {"before": 5.0, "kept": 2.0, "broken": 3.0}, "kept_back_bonds": {"to": "Ni", "length_Å": [2.307, 2.346], "ICOHP_eV": [-2.3, -1.72], "ICOBI": [0.394, 0.288]}}], "broken_back_bonds_in_the_cell": 14}, "levels_eV": {"work_function_before_and_after": {"r²SCAN+rVV10": [4.78, 4.57], "RPBE": [4.55, 4.42], "rev-vdW-DF2": [4.87, 4.66]}, "its_change": {"r²SCAN+rVV10": -0.22, "RPBE": -0.13, "rev-vdW-DF2": -0.21}}, "other_structures": {"others_that_r²SCAN+rVV10_relaxed_to_within_0.01_to_0.2_eV_a_cell": 3, "some_with_other_sites_or_bonds (which needn't be the next lowest)": [{"r²SCAN+rVV10_energy_above_this_one_eV_a_cell": 0.16, "added_atoms": "12 H bonded to 1 Si; 11 H bonded to 1 Ni and 1 Si; 9 H bonded to 2 Ni. Broken bonds of the surface's own: 14."}]}, "structure": {"about": "Relaxed in r²SCAN+rVV10, in Cartesian Å, and without its 32 deepest atoms.", "cell": [[10.179, 0.0, 0.0], [0.0, 11.095, 0.0], [0.0, 0.0, 26.0]], "added": ["H 8.37 9.12 11.66", "H 8.37 3.57 11.66", "H 3.28 9.12 11.66", "H 3.28 3.57 11.66", "H 4.48 5.59 11.15", "H 9.57 5.59 11.15", "H 4.48 0.05 11.15", "H 9.57 0.05 11.15", "H 5.08 3.39 10.24", "H 10.17 3.39 10.24", "H 5.08 8.94 10.24", "H 10.17 8.94 10.24", "H 7.54 5.13 10.07", "H 7.54 10.68 10.07", "H 2.45 10.68 10.07", "H 2.45 5.13 10.07", "H 7.12 7.24 9.97", "H 7.12 1.69 9.97", "H 2.03 7.24 9.97", "H 2.03 1.69 9.97", "H 6.01 4.95 8.90", "H 0.92 4.95 8.89", "H 6.01 10.50 8.89", "H 0.92 10.50 8.89", "H 5.09 7.59 8.63", "H 0.00 7.60 8.63", "H 0.00 2.05 8.63", "H 5.09 2.05 8.63", "H 8.36 5.89 8.20", "H 8.36 0.34 8.20", "H 3.27 0.34 8.20", "H 3.27 5.89 8.20"], "others": ["Si 8.91 4.40 10.56", "Si 3.82 4.40 10.55", "Si 8.91 9.95 10.55", "Si 3.82 9.95 10.55", "Ni 5.07 3.70 8.69", "Ni 10.16 3.70 8.69", "Ni 5.07 9.24 8.69", "Ni 10.16 9.24 8.69", "Si 6.90 7.87 8.65", "Si 6.90 2.33 8.65", "Si 1.81 2.33 8.65", "Si 1.81 7.87 8.65", "Ni 7.61 4.50 8.62", "Ni 7.61 10.05 8.62", "Ni 2.52 4.50 8.62", "Ni 2.52 10.05 8.62", "Si 5.95 5.10 7.01", "Si 0.86 5.10 7.01", "Si 0.86 10.64 7.01", "Si 5.95 10.64 7.01", "Ni 5.18 7.27 7.01", "Ni 0.09 7.27 7.01", "Ni 5.18 1.72 7.01", "Ni 0.09 1.72 7.01", "Si 3.48 3.22 6.99", "Si 8.57 3.22 6.99", "Si 3.48 8.77 6.99", "Si 8.57 8.77 6.99", "Ni 7.68 6.58 6.96", "Ni 7.68 1.04 6.96", "Ni 2.59 1.04 6.96", "Ni 2.59 6.58 6.96", "Si 4.19 6.02 5.36", "Si 9.28 0.47 5.36", "Si 9.28 6.02 5.36", "Si 4.19 0.47 5.36", "Ni 2.49 10.05 5.35", "Ni 7.58 10.05 5.35", "Ni 2.49 4.50 5.35", "Ni 7.58 4.50 5.35", "Ni 5.04 9.37 5.33", "Ni 10.13 9.37 5.33", "Ni 5.04 3.82 5.33", "Ni 10.13 3.82 5.33", "Si 6.71 2.32 5.32", "Si 6.71 7.87 5.32", "Si 1.62 2.32 5.32", "Si 1.62 7.87 5.32"]}, "run_times": ["r²SCAN+rVV10 relaxation of the starting surface in our DFT code, with other functionals' single points (80 atoms): 3,146 s on 16 vCPUs (Intel Xeon).", "r²SCAN+rVV10 relaxations of a gas in our DFT code, with other functionals' single points, 4 runs (1 to 5 atoms): 29 to 468 s each on 8 vCPUs (AMD EPYC).", "relaxations with the treatment undone, on the learned potential PET-MAD-S (1.6): 19 s on 32 vCPUs (Intel Xeon).", "r²SCAN+rVV10 relaxations of the surfaces that products leave behind, in our DFT code, with other functionals' single points, 2 runs (79 to 107 atoms): 815 to 1,852 s each on 32 vCPUs (AMD EPYC, Intel Xeon).", "basin hopping on the learned potentials PET-MAD-XS and PET-MAD-S (1.6), 2 runs (112 atoms): 1,725 to 3,345 s each on 16 vCPUs (AMD EPYC, Intel Xeon).", "random changes to structures, with no calculation: 12 s on 4 vCPUs (AMD EPYC).", "relaxations with a learned potential, and not DFT, 2 runs (112 atoms): 2 to 39 s each on one shared H100.", "r²SCAN+rVV10 relaxations of a coverage's candidates in our DFT code, with other functionals' single points, 2 runs (112 atoms): 1,434 to 5,717 s each on 32 vCPUs (AMD EPYC, Intel Xeon)."]}